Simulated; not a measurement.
{"material": "amorphous Al₇₃Si₁₆Zr₁₁ oxide", "family": "silicate glasses and oxynitrides", "design": {"base": "Al", "second": "Zr", "second_percent": 11, "third": "Si", "third_percent": 16, "fourth": null, "fourth_percent": 0, "nitrogen": 0}, "nominal_atomic_percent": {"Al": 27.7, "O": 62.05, "Si": 6.07, "Zr": 4.17}, "method": "One cell of this glass, which learned potentials quenched from the melt and DFT then relaxed. One cell's values scatter about the glass's. Springs kept the hot anions from pairing. So fast a quench leaves more disorder than a real glass has, and the composition may really crystallise or unmix. VASP then calculated the cells in r²SCAN+rVV10 at one k-point, without spin. A learned potential proposes how the ions follow a strain or a field, and directions in which it slides are pinned. That can leave one cell's modulus a fifth too high. The moduli are Voigt's averages, an upper bound. Neighbours are counted within 1.32 times the cation's usual distance to its three nearest anions, and their means are over the cations. The mean bond length averages each kind of bond's median. The formation energy is from the elements' crystals and molecules, with no correction. The electrons' responses are plain r²SCAN's. The spectrum is of independent electrons on a finer mesh, with the empty bands raised by HSE06's shift. Tauc's line is fitted where α is 30,000 to 200,000 per cm, and no gap is given where it ends well below the cells' lowest transitions. The index is at 633 nm, from ε∞ in a finite field, with that spectrum's dispersion.", "check_against_measurements": {"summary": "Against measurements on dense films and bulk glasses of oxides and oxynitrides, this method's mean error, and its root-mean-square error in a change, were: density 1% low and 5% (45 cases); Young's modulus 18% low and 21% (29 cases); index 1% high and 3% (34 cases); dielectric constant κ 3% low and 37% (76 cases); Tauc gap 13% low and 23% (31 cases, and 1 with no value). Over amorphous materials of all sorts, they were 1% high and 2% for 50 bond lengths, and 1% high and 13% for 53 coordination numbers. No formation energy or thermal conductivity was compared.", "properties": {"density": {"bar": "met", "least_change_taken_as_resolved": "12%"}, "Young's modulus": {"bar": "missed, with an error in a change of 21% (23% among films), against a bar of 11% and 64% for predicting no change", "least_change_taken_as_resolved": "26%"}, "refractive index": {"bar": "missed, with an error in a change of 4.1% among films, against a bar of 3.5% and 19% for predicting no change", "least_change_taken_as_resolved": "7%"}, "dielectric constant κ": {"bar": "missed, with an error in a change of 37% (45% among films), against a bar of 15% and 90% for predicting no change", "least_change_taken_as_resolved": "45%"}, "Tauc gap": {"bar": "missed, with an error in a change of 23%, against a bar of 9% and 39% for predicting no change", "least_change_taken_as_resolved": "26%"}, "mean bond length": {"bar": "missed, with an error in a change of 2.7% among films, against a bar of 2% and 22% for predicting no change", "least_change_taken_as_resolved": "4%"}, "mean coordination number": {"bar": "missed, with an error in a change of 13% (15% among films), against a bar of 10% and 69% for predicting no change", "least_change_taken_as_resolved": "17%"}}}, "atoms_in_the_cell": {"Al": 28, "O": 62, "Si": 6, "Zr": 4}, "density_g_per_cm3": 3.439, "youngs_modulus_gpa": 121.899, "mean_coordination": 4.737, "mean_bond_length_angstrom": 1.826, "formation_energy_ev_per_atom": -3.217, "static_dielectric_constant": 9.412, "refractive_index": 1.729, "tauc_gap_ev": 5.518, "bulk_modulus_gpa": 111.136, "shear_modulus_gpa": 46.272, "electronic_dielectric_constant": 2.937, "hse06_gap_between_levels_at_gamma_ev": 4.994, "failures": [], "structure_from_the_learned_potential": {"cubic_cell_side_angstrom": 10.343, "positions_angstrom": {"Al": [[3.687, 1.635, 10.088], [8.112, 5.362, 8.416], [5.674, 2.05, 7.178], [6.756, 4.966, 2.716], [8.836, 8.622, 5.073], [8.854, 8.183, 10.048], [3.46, 6.391, 9.799], [2.616, 1.026, 2.635], [5.243, 7.286, 3.949], [5.637, 2.233, 2.542], [3.746, 10.122, 8.031], [7.606, 1.355, 5.459], [3.055, 2.004, 5.622], [8.514, 2.434, 3.175], [9.006, 7.351, 2.618], [1.048, 3.425, 3.768], [1.383, 7.682, 4.145], [2.272, 3.813, 0.788], [9.261, 3.686, 6.233], [6.571, 9.146, 6.997], [7.034, 6.168, 5.912], [4.64, 9.885, 1.962], [7.6, 10.224, 3.074], [2.913, 5.816, 2.475], [8.594, 2.076, 8.489], [6.315, 3.146, 9.895], [4.522, 4.362, 4.843], [0.686, 5.933, 9.092]], "O": [[5.176, 2.619, 0.753], [8.552, 5.695, 2.217], [9.272, 6.368, 9.274], [4.647, 1.364, 8.461], [4.519, 0.047, 0.245], [4.518, 7.601, 0.039], [2.005, 1.923, 4.062], [7.138, 1.628, 9.418], [6.911, 1.548, 3.722], [1.984, 4.348, 2.622], [8.912, 0.917, 2.331], [8.818, 2.638, 4.891], [4.733, 2.714, 5.785], [7.082, 7.993, 0.258], [2.221, 9.106, 4.609], [1.845, 7.08, 9.786], [2.671, 3.124, 9.473], [2.805, 9.681, 2.003], [7.83, 8.481, 3.21], [5.622, 3.704, 8.323], [6.697, 6.15, 4.134], [7.366, 7.906, 5.961], [10.331, 8.771, 9.144], [4.09, 5.954, 3.77], [8.354, 5.185, 6.601], [5.428, 5.287, 6.138], [2.827, 4.155, 5.444], [1.866, 7.249, 2.446], [5.396, 9.244, 8.294], [8.529, 9.993, 0.177], [6.399, 0.032, 1.748], [0.376, 4.264, 5.26], [9.752, 3.321, 7.919], [6.379, 0.454, 6.399], [5.227, 8.137, 2.364], [6.572, 6.167, 8.094], [2.396, 0.471, 9.095], [7.504, 3.398, 2.035], [9.875, 7.87, 1.181], [9.73, 0.755, 7.991], [7.797, 4.177, 9.742], [3.62, 0.366, 6.131], [1.839, 6.502, 5.281], [3.896, 5.707, 8.302], [9.907, 8.826, 6.472], [9.599, 2.131, 10.313], [4.368, 1.026, 2.988], [4.763, 8.43, 5.18], [1.197, 5.305, 7.556], [8.421, 10.291, 4.768], [3.333, 5.275, 0.819], [6.026, 5.805, 1.377], [5.452, 3.818, 3.401], [10.028, 3.246, 2.608], [7.544, 2.47, 6.978], [0.632, 0.113, 1.06], [1.764, 2.169, 6.779], [0.7, 4.635, 0.082], [2.563, 2.09, 1.255], [9.972, 7.624, 4.073], [3.047, 8.649, 7.256], [7.962, 9.153, 8.244]], "Si": [[5.781, 7.315, 0.977], [9.591, 9.469, 7.878], [9.526, 0.724, 0.835], [3.352, 9.113, 5.748], [1.618, 5.131, 6.016], [5.28, 5.206, 7.783]], "Zr": [[1.45, 8.642, 0.809], [9.258, 4.253, 0.963], [1.208, 2.079, 8.538], [6.433, 10.09, 9.909]]}}, "structure_relaxed_by_dft": {"cubic_cell_side_angstrom": 10.327, "positions_angstrom": {"Al": [[3.683, 1.632, 10.08], [8.108, 5.346, 8.395], [5.658, 2.044, 7.166], [6.748, 4.958, 2.709], [8.824, 8.609, 5.06], [8.844, 8.164, 10.031], [3.46, 6.39, 9.775], [2.601, 1.009, 2.636], [5.231, 7.275, 3.949], [5.624, 2.233, 2.54], [3.729, 10.107, 8.034], [7.585, 1.354, 5.449], [3.045, 2.009, 5.618], [8.5, 2.439, 3.17], [8.991, 7.335, 2.61], [1.045, 3.418, 3.756], [1.379, 7.672, 4.137], [2.286, 3.806, 0.795], [9.253, 3.691, 6.218], [6.56, 9.127, 6.992], [7.024, 6.164, 5.898], [4.632, 9.864, 1.956], [7.587, 10.211, 3.074], [2.915, 5.81, 2.472], [8.576, 2.074, 8.471], [6.302, 3.14, 9.884], [4.518, 4.357, 4.833], [0.69, 5.914, 9.08]], "O": [[5.164, 2.609, 0.755], [8.531, 5.679, 2.22], [9.265, 6.352, 9.264], [4.631, 1.367, 8.447], [4.508, 0.04, 0.236], [4.52, 7.598, 0.03], [1.996, 1.918, 4.058], [7.123, 1.623, 9.399], [6.894, 1.547, 3.714], [1.991, 4.339, 2.618], [8.887, 0.924, 2.326], [8.796, 2.642, 4.884], [4.729, 2.709, 5.773], [7.081, 7.972, 0.254], [2.197, 9.108, 4.603], [1.841, 7.061, 9.77], [2.694, 3.128, 9.462], [2.808, 9.656, 1.994], [7.821, 8.472, 3.206], [5.616, 3.697, 8.311], [6.689, 6.142, 4.122], [7.353, 7.9, 5.947], [10.324, 8.76, 9.133], [4.086, 5.941, 3.769], [8.347, 5.188, 6.582], [5.43, 5.273, 6.124], [2.828, 4.143, 5.432], [1.871, 7.24, 2.444], [5.382, 9.225, 8.281], [8.519, 9.972, 0.174], [6.393, 0.02, 1.738], [0.379, 4.258, 5.246], [9.72, 3.338, 7.915], [6.365, 0.449, 6.393], [5.22, 8.114, 2.36], [6.571, 6.16, 8.083], [2.378, 0.476, 9.096], [7.487, 3.386, 2.021], [9.864, 7.849, 1.178], [9.713, 0.76, 7.981], [7.781, 4.168, 9.725], [3.602, 0.371, 6.133], [1.836, 6.498, 5.278], [3.888, 5.707, 8.276], [9.902, 8.812, 6.453], [9.579, 2.132, 10.291], [4.359, 1.022, 2.979], [4.738, 8.412, 5.183], [1.201, 5.277, 7.55], [8.414, 10.28, 4.763], [3.336, 5.277, 0.814], [6.016, 5.777, 1.357], [5.449, 3.814, 3.397], [10.012, 3.246, 2.6], [7.527, 2.463, 6.965], [0.632, 0.116, 1.079], [1.758, 2.187, 6.78], [0.711, 4.613, 0.079], [2.553, 2.081, 1.256], [9.955, 7.605, 4.065], [3.011, 8.643, 7.262], [7.956, 9.134, 8.232]], "Si": [[5.776, 7.296, 0.974], [9.588, 9.455, 7.862], [9.51, 0.724, 0.835], [3.326, 9.102, 5.749], [1.622, 5.12, 6.007], [5.276, 5.2, 7.769]], "Zr": [[1.456, 8.637, 0.789], [9.246, 4.248, 0.949], [1.207, 2.102, 8.544], [6.429, 10.066, 9.896]]}}, "run_times": ["melt and quench on the learned potential PET-MAD-S 1.6, 6 runs (100 to 103 atoms): 4,053 to 4,191 s each on 4 vCPUs (AMD EPYC).", "r²SCAN+rVV10 relaxation in VASP, 6 runs (100 to 103 atoms): 223 to 374 s each on 16 vCPUs (AMD EPYC, Intel Xeon).", "r²SCAN response to a field in VASP, 4 runs (100 to 103 atoms): 814 to 1,077 s each on 16 vCPUs (AMD EPYC, Intel Xeon).", "r²SCAN+rVV10 force constants in VASP, 4 runs (100 to 103 atoms): 515 to 651 s each on 16 vCPUs (AMD EPYC).", "r²SCAN+rVV10 elastic constants in VASP, 6 runs (100 to 103 atoms): 518 to 1,221 s each on 16 vCPUs (AMD EPYC, Intel Xeon).", "HSE06 levels in VASP, 4 runs (100 to 103 atoms): 98 to 170 s each on 16 vCPUs (AMD EPYC).", "r²SCAN optical spectrum in VASP, 4 runs (100 to 103 atoms): 366 to 879 s each on 16 vCPUs (AMD EPYC, Intel Xeon)."]}